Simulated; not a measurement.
{"formula": "TaRu", "space_group": "P4/mmm", "property": "phonon-limited electrical resistivity", "method": {"name": "An attempt at harmonic phonons and their coupling to the electrons by linear response in PBEsol, with spin–orbit coupling", "program": "dft", "known_error": "In our tests on 16 heavy metals it gave 0.6 to 1.3 times the measured resistivities, and typically 0.85 times."}, "notes": ["The second relaxation has no spin–orbit coupling.", "It's in PBEsol since we don't run r²SCAN's linear response with spin–orbit coupling.", "The remaining notes are on the crystal's structure and ground state.", "A real form can lie above another if it is made at high pressure or temperature. DFT can also misrank two forms, as r²SCAN puts rutile above anatase, and hcp Co above bcc."], "caution": "The crystal's structure or ground state is in some doubt; see the notes after the results.", "structure": {"cell": {"a": 3.044, "c": 3.393}, "sites": [["Ta", "1a", 0, 0, 0], ["Ru", "1d", 0.5, 0.5, 0.5]], "relaxed_in": "r²SCAN", "starting_structure": "a measured one from the Crystallography Open Database"}, "values": {"resistivity_300K_microohm_cm": null}, "ground_state": {"method": "r²SCAN", "program": "dft", "energy_above_hull_meV_per_atom": 76, "magnetic_order": "none"}, "notes_on_the_results": {"notes": ["No value is given. In PBEsol it has an imaginary harmonic phonon, of 16.7i meV at q = (0.17, 0.17, 0.5) in the reciprocal axes of the cell that is given. The crystal may distort, or be held by its atoms' own motion, or the functional may be wrong. In that phonon, Ru has 72% of the atoms' mean square displacement and Ta 28%. That displacement is 72% along c and 28% in the plane of a and b. Of the mean square motion between Ru and its nearest neighbours (Ta), 17% is along the bonds and the rest across them. For the linear response, the crystal was first relaxed again in PBEsol, where its volume is 1.5% smaller.", "The remaining notes are on the crystal's structure and ground state.", "The crystal lies 76 meV per atom above another structure of this formula, one from our own calculations in space group P2/m."]}, "run_times": {"this_property": ["PBEsol single point (2 atoms, 288 k-points): 4 s on 4 vCPUs (AMD EPYC).", "PBEsol relaxation, 2 runs (2 atoms): 9 s (2,816 k-points, 5 steps) and 18 s (6,656 k-points, 6 steps) on 4 vCPUs (AMD EPYC).", "PBEsol+SOC DFPT electron–phonon coupling with its ground state, Boltzmann resistivity and Eliashberg equations, stopped early after an imaginary phonon (2 atoms, 1,458 k-points, 54-point q-mesh): 1.9 min on 60 vCPUs (Intel Xeon).", "Together these used 1.9 vCPU-hours."]}}